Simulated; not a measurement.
{"formula": "FeAsSe", "space_group": "P2_1/c", "property": "lattice thermal conductivity", "of": {"temperature_K": 600}, "method": {"name": "the phonons' Boltzmann equation with three-phonon, four-phonon and isotope scattering, and wave-like tunnelling between branches, on forces from r²SCAN", "program": "The DFT code, phono3py 4.13 and FourPhonon 1.3, with our own scripts for the force constants", "known_error": "In our test of r²SCAN near 300 K on 44 crystals that are bonded in three dimensions, it lay typically 13% above single crystals' measured values and 50% above polycrystals', and one in ten was off by a factor of 2."}, "notes": ["The conductivity is a mean over directions, for the perfect lattice as it is at 0 K, whether or not that survives to this temperature.", "The force constants were fitted to the forces in 118 randomly displaced supercells, with Born charges found by perturbation theory with r²SCAN.", "The strongest bonds set the cubic forces' share, which says little of a loosely held atom.", "The carriers' medians are weighted by the heat that each mode carries, and that of the free path needn't be the product of the other two. These medians follow whichever modes still carry the heat, so more scattering can raise them.", "Branches are counted from the lowest at each wavevector.", "The phonons' mesh has 729 wavevectors, and a listed mode's share of the heat is that of all its equivalent wavevectors together. The modes nearest Γ also stand for the longer waves that the mesh misses, so their shares, and those of the lowest frequencies, depend on the mesh.", "Tunnelling between branches is in the conductivity, and is left out of the shares of the heat and of the medians.", "The grains' walls are taken to scatter every phonon. The values by axis within one grain include tunnelling.", "The crystal is taken as perfectly ordered, and any mixing of its elements on one kind of site, as in a solid solution, would usually lower the conductivity, and greatly if their masses differ widely.", "Wavevectors q are in the reciprocal axes of the conventional cell."], "values": {"conductivity_W_per_m_K": 12, "conductivity_by_axis_W_per_m_K": {"a": 12, "b": 12, "c": 12}, "principal_conductivities_W_per_m_K": [11, 12, 13], "isotopically_pure_conductivity_W_per_m_K": 12, "conductivity_in_100_nm_grains_W_per_m_K": 8.4, "conductivity_by_axis_within_one_100_nm_grain_W_per_m_K": {"a": 8.3, "b": 8.7, "c": 8.6}, "frequency_below_which_heat_is_carried_in_100_nm_grains_cm-1": {"50%": 116, "90%": 207}, "percent_of_heat_by_the_lowest_three_branches_in_100_nm_grains": 59, "lattice_thermal_diffusivity_mm2_per_s": 4.7, "isochoric_heat_capacity_MJ_per_m3_K": 2.57, "heat_carriers": {"median_free_path_nm": 31, "median_speed_km_per_s": 3.3, "median_lifetime_ps": 9.1, "percent_of_heat_capacity_that_carries_half_the_heat": 2.5}, "frequency_below_which_heat_is_carried_cm-1": {"50%": 98, "90%": 196}, "percent_of_heat_by_frequency_cm-1": {"0 to 25": 3, "25 to 50": 16, "50 to 75": 14, "75 to 100": 17, "100 to 125": 17, "125 to 150": 10, "150 to 175": 7, "175 to 200": 6, "200 to 225": 5, "over 225": 4}, "percent_of_heat_by_branch": {"1": 27, "2": 19, "3": 22, "4": 3, "5": 4, "6": 2, "7 to 36": 21}, "modes_that_carry_the_most_heat": [{"branch": 3, "at": "q = (1/9, 0, −1/9)", "equivalent_wavevectors": 2, "frequency_cm-1": 46, "speed_km_per_s": 6.0, "lifetime_ps": 44, "percent_of_heat": 1.5}, {"branch": 3, "at": "q = (1/9, 0, 0)", "equivalent_wavevectors": 2, "frequency_cm-1": 43, "speed_km_per_s": 6.2, "lifetime_ps": 39, "percent_of_heat": 1.4}, {"branch": 3, "at": "q = (0, 0, 1/9)", "equivalent_wavevectors": 2, "frequency_cm-1": 43, "speed_km_per_s": 6.3, "lifetime_ps": 36, "percent_of_heat": 1.4}, {"branch": 1, "at": "q = (0, 0, 1/9)", "equivalent_wavevectors": 2, "frequency_cm-1": 23, "speed_km_per_s": 3.6, "lifetime_ps": 100, "percent_of_heat": 1.2}, {"branch": 1, "at": "q = (1/9, 0, 0)", "equivalent_wavevectors": 2, "frequency_cm-1": 23, "speed_km_per_s": 3.4, "lifetime_ps": 110, "percent_of_heat": 1.1}, {"branch": 3, "at": "q = (1/9, 1/9, 0)", "equivalent_wavevectors": 4, "frequency_cm-1": 57, "speed_km_per_s": 6.0, "lifetime_ps": 18, "percent_of_heat": 1.1}, {"branch": 3, "at": "q = (0, 1/9, 1/9)", "equivalent_wavevectors": 4, "frequency_cm-1": 57, "speed_km_per_s": 6.1, "lifetime_ps": 18, "percent_of_heat": 1.0}, {"branch": 3, "at": "q = (0, 1/9, 0)", "equivalent_wavevectors": 2, "frequency_cm-1": 42, "speed_km_per_s": 6.5, "lifetime_ps": 26, "percent_of_heat": 1.0}], "heat_capacity_weighted_anharmonic_linewidth_percent_of_frequency": 0.6, "cubic_forces_at_classical_thermal_displacements_percent_of_harmonic": 17, "four_phonon_percent_of_heat_carrying_phonons_scattering": 7, "tunnelling_percent_of_conductivity": 2}, "structure": {"cell": {"a": 5.897, "b": 5.838, "c": 5.937, "beta": 112.9}, "sites": [["Fe", "4e", 0.2242, 0.0002, 0.2091], ["As", "4e", 0.3571, 0.6362, 0.123], ["Se", "4e", 0.1558, 0.1313, 0.8218]], "relaxed_in": "r²SCAN", "starting_structure": "a calculated one from the Materials Project"}, "ground_state": {"method": "r²SCAN", "program": "dft", "energy_above_hull_meV_per_atom": 82, "magnetic_order": "none"}, "notes_on_the_results": {"notes": ["The direction of the lowest principal value lies 26° from the normal to b and c.", "The conductivity would be 9% higher without four-phonon scattering, and 2% lower in the relaxation-time approximation.", "Our own correction for the longest sound waves, which phono3py's mesh samples poorly, gives 9% of the conductivity.", "By the fitted force constants, the lowest optical mode at Γ is 122 cm⁻¹, with 48% of its kinetic energy on As and 43% on Se; and the lowest mode of the waves that double the cell, at q = (1/2, 0, 0), is 85 cm⁻¹, moving the atoms mostly along c, with 47% of its kinetic energy on Se, 30% on As and 23% on Fe. A mode can be low because its atoms are heavy, so these shares needn't show which atom is held most loosely.", "A separate calculation of its harmonic spectrum, by frozen waves, found no imaginary mode at its own wavevectors.", "The remaining notes are on the crystal's structure and ground state.", "At its size, the gap in r²SCAN is typically 20 to 40% too narrow, by our tests, and can be under half the real one."]}, "run_times": {"this_property": ["Drawing of randomly displaced supercells: 2 s on 4 vCPUs (AMD EPYC).", "r²SCAN single point, 96 runs: from 9 s (48 atoms, 2×2×2 k-mesh) to 51 s (60 atoms, 16 k-points) on 16 vCPUs, summing to 38 min.", "r²SCAN single point, 26 runs (36 atoms): from 32 s (2×2×2 k-mesh) to 52 s (12 k-points) on 4 vCPUs (AMD EPYC), summing to 19 min.", "r²SCAN DFPT permittivity and Born charges with their ground state (12 atoms, 192 k-points, further k-points of its own for the field's response): 49 s on 16 vCPUs (AMD EPYC).", "phono3py and FourPhonon, phonon Boltzmann transport with three-phonon scattering and randomly sampled four-phonon processes, after a fit of force constants to given forces (12 atoms, 729 three-phonon q-points): 6.8 min on 16 vCPUs (Intel Xeon).", "Together these used 13 vCPU-hours."]}}